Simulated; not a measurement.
{"formula": "Fe2Pd6Cu", "space_group": "Fmmm", "property": "magnetic ground state among collinear orders", "method": {"name": "r²SCAN", "program": "dft", "known_error": "On metals of V to Ni other than oxides and halides in our tests, it told rightly whether a magnet has a net moment or is an antiferromagnet in 82 of 96, made strong magnets' net moments 14% too large on average, and gave moments to 13 of 22 that have no magnetic order. Its competing phases and elements may have used any of our builds. Put on one zero, their energies agreed within 0.13 meV per atom in nine of ten, but about one magnetic run in fifty ended in another state."}, "notes": ["The moments are spins alone, and a site's is that within a sphere whose radius is about 0.4 of its atom's shortest bond.", "A label such as Pd1 counts that element's sites, in the structure's order.", "Moments that are too large can reverse the polarisation's sign, as they do in iron.", "In our tests r²SCAN made most magnetic metals' net moments too large, a few by over half. A weak moment can be several times too large, and even a large one may not be real."], "caution": "Some of these results are doubtful; see the notes after them.", "values": {"magnetic_order": "ferromagnetic", "kind_of_order_is_decided_in_this_method": true, "net_moment_μB_per_formula_unit": 8.66, "magnetisation_T": 0.8, "site_moments_μB": {"Fe": 3.5, "Pd1": 0.28, "Pd2": 0.3, "Cu": 0.09}, "spin_polarisation_at_fermi_level_percent": -56, "list_of_orders": [{"order": "parallel spins", "energy_meV_per_magnetic_atom": 0}, {"order": "spins opposed in none of the Fe–Fe pairs at 2.95 Å, none at 3.80 Å and half at 5.68 Å", "energy_meV_per_magnetic_atom": 11.0}, {"order": "spins opposed in none of the Fe–Fe pairs at 2.95 Å, none at 3.80 Å and all at 5.68 Å", "energy_meV_per_magnetic_atom": 28}, {"order": "spins opposed in none of the Fe–Fe pairs at 2.95 Å, all at 3.80 Å and none at 5.68 Å", "energy_meV_per_magnetic_atom": 37}, {"order": "spins opposed in all of the Fe–Fe pairs at 2.95 Å, none at 3.80 Å and none at 5.68 Å", "energy_meV_per_magnetic_atom": 69}]}, "structure": {"cell": {"a": 3.986, "b": 10.681, "c": 11.931}, "sites": [["Fe", "8i", 0, 0, 0.3409], ["Pd", "8h", 0, 0.3406, 0], ["Pd", "16m", 0, 0.1536, 0.1688], ["Cu", "4a", 0, 0, 0]], "relaxed_in": "r²SCAN", "starting_structure": "a calculated one from the Alexandria database"}, "ground_state": {"method": "r²SCAN", "program": "dft", "energy_above_hull_meV_per_atom": 0}, "notes_on_the_results": {"notes": ["By their coarse meshes of k-points, the list's energies can be several meV off.", "The polarisation is averaged over about 0.1 eV, and is negative since it favours the minority spin.", "This is the lowest state found from 13 collinear starts. The list's distances and energies, per Fe, are from rougher runs with fewer k-points, on the structure relaxed from parallel spins. With the two compared states relaxed and with the full k-points, the best other state of short period (spins opposed in none of the pairs at 2.95 Å, none at 3.80 Å and all at 5.68 Å) lies 25 meV per Fe higher. An order that turns over less often, as with two layers up and two down, or unevenly, as with one spin in four, lies closer to parallel spins, at +11.1 meV per Fe with the full k-points, but isn't counted as the best other state. The list leaves out further states, from +63 up."]}}